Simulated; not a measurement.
{"formula": "Y2Rh5GaB2", "space_group": "P4/mbm", "property": "orbital make-up of the electronic states", "method": {"name": "r²SCAN, with Löwdin's projections of the states", "program": "our DFT code", "known_error": "In our tests on 61 crystals, our DFT code and VASP agreed within 0.05 eV on a centre and 1 point on a share nine times in ten, but another choice of orbitals often changes a share by 10 to 60% of itself, and typically moves a centre by 0.1 eV, or by 0.3 for an early metal's d and 0.7 for a metal's p."}, "notes": ["Our DFT code projects the states on free atoms' orbitals, made orthogonal by Löwdin's method, and our own script averages over energy, so counts and shares are approximate.", "A shell's centre is the mean energy of the middle 80% of its filled states, over all its element's atoms, and its marks are the means around their 10% and 90% points. Its count includes its share of the bonds, so a formally empty shell has one too.", "Energies are from the Fermi level, and states are counted down to −12 eV, or −17 for Y 4d, Ga 4s, Ga 4p and B 2p. A shell may have gaps between its marks, so its centre is a mean and needn't be a level. Weight in a distant band can pull a mark far out, and the centre too.", "Densities of states are of both spins, and are converged to about 5%, except beside narrow peaks and in dips. Those at the Fermi level are averaged over about 0.1 eV, so beside a steep edge they take in its tail.", "The rest of the states lies in shells that aren't named, such as most elements' outer s, or in no orbital, as between the atoms. Most metals' empty p shells aren't projected on, so their neighbours' counts and shares take in part of that weight.", "The d shell of Y is wide enough to take in part of the neighbours' states, so its weight in the filled states and at the Fermi level can be too high."], "values": {"filled_shells": {"Y 4d": {"electrons_per_atom": 2.0, "centre_eV": -3.26, "lower_mark_eV": -6.7, "upper_mark_eV": -0.8}, "Rh 4d": {"electrons_per_atom": 8.2, "centre_eV": -2.98, "lower_mark_eV": -5.2, "upper_mark_eV": -1.3}, "Ga 4s": {"electrons_per_atom": 1.1, "centre_eV": -7.11, "lower_mark_eV": -8.5, "upper_mark_eV": -4.2}, "Ga 4p": {"electrons_per_atom": 2.3, "centre_eV": -3.18, "lower_mark_eV": -6.1, "upper_mark_eV": -0.8}, "B 2p": {"electrons_per_atom": 2.4, "centre_eV": -4.15, "lower_mark_eV": -5.9, "upper_mark_eV": -1.2}}, "states_at_the_fermi_level_per_eV_per_atom": 0.3, "mean_states_per_eV_per_atom_in_ranges_from_the_fermi_level": {"−1.5 to 0 eV": 0.49, "−0.3 to 0 eV": 0.33, "0 to 0.3 eV": 0.25, "0 to 1.5 eV": 0.35}, "shares_at_the_fermi_level_percent": {"Rh 4d": 51, "Y 4d": 17, "B 2p": 11, "Ga 4p": 8, "Ga 4s": 1, "the rest": 13}, "states_at_the_fermi_level_per_eV_per_atom_of_its_element": {"Y 4d": 0.26, "Rh 4d": 0.31, "Ga 4s": 0.016, "Ga 4p": 0.23, "B 2p": 0.16}}, "structure": {"cell": {"a": 9.456, "c": 3.161}, "sites": [["Y", "4g", 0.1758, 0.6758, 0], ["Rh", "2c", 0, 0.5, 0.5], ["Rh", "8j", 0.0696, 0.2194, 0.5], ["Ga", "2a", 0, 0, 0], ["B", "4g", 0.3778, 0.8778, 0]], "relaxed_in": "r²SCAN", "starting_structure": "a calculated one from the Alexandria database"}, "ground_state": {"method": "r²SCAN", "program": "our DFT code", "energy_above_hull_meV_per_atom": 0, "magnetic_order": "none"}, "notes_on_the_results": {"notes": ["Within 1.5 eV of the Fermi level the density of states, per eV and atom and averaged over about 0.1 eV, is highest (1.09) at the lower end of that range. Within 1.5 eV of the Fermi level it is lowest (0.19) at +0.30 eV."]}, "run_times": {"this_property": ["Our DFT code, r²SCAN single point with density of states (20 atoms, 176 k-points, 1,029-point k-mesh for the density of states): 27 s on 16 vCPUs (AMD EPYC)."]}}